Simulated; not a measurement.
{"formula": "Cs2InGaS4", "space_group": "Fddd", "property": "relaxed structure and formation energy", "method": {"name": "r²SCAN+rVV10", "program": "dft"}, "notes": ["A learned potential took the relaxation's first steps, and DFT finished it. No distortion of lower symmetry was looked for, except any that an order of spins or orbitals brings, so the crystal may be unstable against one.", "The hull is built from a list of measured and predicted phases of these elements, in the same method. Most of those were relaxed by a learned potential and then loosely by DFT, which in a few left the potential's cell as it was.", "The formation energy is relative to bcc Cs, fcc In, α-Ga and orthorhombic S₈.", "Our list of phases has no other structure of this formula, so none was compared.", "The gap in r²SCAN+rVV10 is typically 20 to 30% too narrow, by our tests."], "values": {"formation_energy_eV_per_atom": -1.18, "energy_above_hull_meV_per_atom": 67, "cohesive_energy_eV_per_atom": 3.62, "band_gap_eV": 3.26, "gap_is_direct": false, "least_direct_gap_eV": 3.3, "density_g_per_cm3": 3.77, "volume_Å3_per_atom": 31.85, "magnetic_order": "none", "dimensions_of_bonding": 3, "is_polar": false, "nearest_neighbours_Å": {"Ga–S": 2.3, "In–S": 2.46, "Cs–S": 3.66}, "neighbours": {"Cs": "8 S at 3.66 to 3.85 Å", "In": "4 S at 2.46 Å [InS₄ tetrahedron, angles 95 to 117°]", "Ga": "4 S at 2.30 Å [GaS₄ tetrahedron, angles 104 to 113°]", "S": "1 Ga at 2.30 Å, 1 In at 2.46 Å (Ga–S–In 80°) and 4 Cs at 3.66 to 3.85 Å"}, "shortest_distances_of_other_pairs_Å": {"In–Ga": 3.07}, "lowest_mixture_of_other_formulas": [{"formula": "CsGaS2", "space_group": "C2/c", "share_of_atoms": 0.5, "formation_energy_eV_per_atom": -1.284, "structure_is_from": "OQMD"}, {"formula": "CsInS2", "space_group": "C2/c", "share_of_atoms": 0.5, "formation_energy_eV_per_atom": -1.211, "structure_is_from": "the Materials Project"}], "energy_above_that_mixture_meV_per_atom": 67}, "structure": {"origin_choice": 2, "cell": {"a": 6.13, "b": 13.618, "c": 24.413}, "sites": [["Cs", "16g", 0.125, 0.125, 0.303], ["In", "8a", 0.125, 0.125, 0.125], ["Ga", "8b", 0.125, 0.125, 0.625], ["S", "32h", 0.1056, 0.2801, 0.8226]], "relaxed_in": "r²SCAN+rVV10", "before_relaxation": {"source": "a calculated one from the Alexandria database", "space_group": "Fddd", "origin_choice": 2, "cell": {"a": 6.217, "b": 14.416, "c": 24.924}, "sites": [["Cs", "16g", 0.125, 0.125, 0.3038], ["In", "8a", 0.125, 0.125, 0.125], ["Ga", "8b", 0.125, 0.125, 0.625], ["S", "32h", 0.1059, 0.2833, 0.8241]]}}, "notes_on_the_results": {"notes": ["Through its 4 S, In shares edges with 2 Ga. Through its 4 S, Ga shares edges with 2 In. That count leaves out Cs.", "No moments survive from a start with parallel spins.", "The band gap is indirect, from a point near k = (0, 0.33, 0) to Γ. At their nearest, the two edges' k-points lie 0.15 Å⁻¹ apart. The least direct gap lies at Γ. Here k is in the reciprocal axes of the conventional cell."], "on_the_method": {"known_error": "On compounds with a large volume per atom in our tests, it missed measured formation enthalpies by 0.06 eV per atom and volumes by 1.7% on average. Its competing phases and elements may have used any of our builds. Put on one zero, their energies agreed within 0.13 meV per atom in nine of ten, but about one magnetic run in fifty ended in another state."}}, "run_times": {"relaxation_and_ground_state": ["The learned potential PET-MAD, first guess at the structure, which DFT may not use (16 atoms): 12 s on 4 vCPUs (AMD EPYC).", "r²SCAN+rVV10 single point (16 atoms, 20 k-points, spin-polarised): 12 s on 4 vCPUs (AMD EPYC).", "r²SCAN+rVV10 single point (16 atoms, 80 k-points): 13 s on 16 vCPUs (Intel Xeon).", "r²SCAN+rVV10 relaxation (16 atoms, 20 k-points, 5 steps): 6 s on 16 vCPUs (AMD EPYC).", "r²SCAN+rVV10 single point with band energies, 2 runs (16 atoms, 20 k-points): 7 s (bands at 18 k-points) and 10 s (bands at 45 k-points) on 16 vCPUs (Intel Xeon).", "Together these used 11 vCPU-minutes."]}}